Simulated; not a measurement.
{"material": "amorphous SiZrO₄ on monolayer MoTe₂", "family": "amorphous insulators on monolayer channels", "design": {"channel": "MoTe2", "host": "Zr", "guest": "Si", "share": 0.5, "nitrogen": 0}, "what": "one periodic stack of amorphous SiZrO₄ and monolayer MoTe₂, with two interfaces", "formula": "Mo12Zr24H8O100Si24Te24", "method": "A stack is periodic, with one perfect trigonal prismatic sheet of 12 formula units between the two faces of a film of the insulator. The film was melted and quenched alone by the learned potential PET-MAD, with every mass set to 25 u, and four hydrogens on each face, which extra anions balance (two H₂O in an oxide). Restraints kept it within 21 Å, the anions apart, and each hydrogen on an anion near its face. That potential, with D3's dispersion, laid the sheet on the film and set the stack's height. Then r²SCAN+rVV10 relaxed its atoms for up to about eight steps at Γ, and r²SCAN at one other k-point lined up the sheet and the film's middle by the potentials at their atoms. The insulator's edges are medians over 6 cells of the glass alone, which PET-MAD quenched and r²SCAN relaxed. They are from PBE0 with 1/ε∞ of exact exchange, in one snapshot of PET-MAD's zero-point and 300 K vibrations. The sheet is cut from the 2H crystal, as r²SCAN+rVV10 relaxes that. Its edges are the free sheet's in HSE06, each moved as spin–orbit coupling moves r²SCAN's. The code is our DFT code, but for the crystal, the spin–orbit shifts and the glass's ε∞, which are VASP's.", "check_against_measurements": {"summary": "This method failed its check, against 20 barriers for holes by photoemission on MoS₂ and WS₂ of one or more layers. A change of insulator was 1.31 eV off (root mean square), where 0.5 was allowed and predicting no change gives 1.28. The values were 1.0 eV off, and the worst, one each of TiO₂ and ZnO, 2.5 eV. Three changes of channel on silica were 0.95 eV off, against 0.57. Six conduction edges by internal photoemission were from 0.4 eV too low to 1.4 eV too high. These figures are from before hydrogen was tethered to the anions in the melt. The channel's gap, which the barrier for electrons subtracts, is unchecked, as are the density, the permittivity and the bonds.", "properties": {}}, "caveats": ["The barriers rest on the dipoles of the film's faces, which the potential and the assumed amount of hydrogen set, and the standard errors leave that out. The potential feels no long-range field, and nothing keeps a film unpolarised. So a stack's barriers are for the film's middle, between faces whose own can differ by 2 eV. An insulator that is grown on a sheet may meet it quite differently, and its screening of the sheet's gap isn't included.", "A stack has a gap if r²SCAN gives it over 0.3 eV at its one k-point. The others are averaged in, and the mean is unsound if they are the majority.", "By our own rule, a cell is partly crystallised if its cations' strongest Bragg peak is over half a perfect crystal's. Glassy ones have 0.15 to 0.4 of it, and some lie between.", "The hybrid's gaps of these glasses can miss those of real films by about 2 eV either way. Silica's is 9.9 eV against a measured 8.9 (Afanas'ev and Stesmans, 2000).", "The quick quench leaves defects in some films, such as molecules of water, or silicon with under four anions."], "against_photoemission": "This very pair wasn't compared. In the check's SiO₂ on multilayer MoTe₂, the insulator's conduction edge over the channel's valence edge is 0.28 eV below one group's measured value. This design may miss by another amount.", "this_stack": {"electron_barrier_ev": 1.093, "hole_barrier_ev": 4.842, "r2scan_gap_at_one_k_point_ev": 1.511}, "mean_of_all_stacks": {"electron_barrier_ev": 1.732, "hole_barrier_ev": 4.203, "percent_with_a_gap": 100.0}, "partly_crystallised": false, "strongest_bragg_peak_of_the_cations": 0.219, "closest_pair_across_without_hydrogen": {"atoms": "Te–O", "angstrom": 3.02}, "hydrogens_on_no_anion": 0, "oxygens_with_two_or_more_hydrogens": 0, "silicons_with_under_four_anions": 0, "quench_ps": 13.8, "structure_from_learned_potential": {"lattice_angstrom": [[12.271, 0.0, 0.0], [-6.135, 10.627, 0.0], [0.0, 0.0, 25.716]], "sites_fractional": [["Mo", 0.1634, 0.6651, 0.0672], ["Te", 0.8311, 0.3305, 0.9954], ["Te", 0.8275, 0.3306, 0.1358], ["Mo", 0.3305, 0.9971, 0.0653], ["Te", 0.9981, 0.664, 0.9958], ["Te", 0.995, 0.6639, 0.136], ["Mo", 0.1632, 0.1644, 0.0659], ["Te", 0.8302, 0.8308, 0.9946], ["Te", 0.829, 0.8291, 0.1346], ["Mo", 0.3298, 0.4983, 0.0672], ["Te", 0.9969, 0.1659, 0.9962], ["Te", 0.9964, 0.163, 0.1362], ["Mo", 0.4971, 0.831, 0.0658], ["Te", 0.161, 0.4971, 0.9987], ["Te", 0.1627, 0.4977, 0.1371], ["Mo", 0.4967, 0.3299, 0.0655], ["Te", 0.1639, 0.9981, 0.9956], ["Te", 0.1635, 0.9971, 0.1352], ["Mo", 0.6629, 0.6646, 0.064], ["Te", 0.3316, 0.3335, 0.9975], ["Te", 0.3297, 0.33, 0.1357], ["Mo", 0.8301, 0.9971, 0.0653], ["Te", 0.4936, 0.6627, 0.9956], ["Te", 0.4985, 0.665, 0.1358], ["Mo", 0.6639, 0.1636, 0.0648], ["Te", 0.3297, 0.8296, 0.9961], ["Te", 0.3315, 0.832, 0.1365], ["Mo", 0.8303, 0.4973, 0.065], ["Te", 0.4968, 0.1634, 0.995], ["Te", 0.4976, 0.1628, 0.1344], ["Mo", 0.9964, 0.8306, 0.0651], ["Te", 0.6627, 0.4955, 0.9948], ["Te", 0.6628, 0.4992, 0.1332], ["Mo", 0.9951, 0.3304, 0.0673], ["Te", 0.6632, 0.996, 0.9951], ["Te", 0.6644, 0.998, 0.1353], ["O", 0.7436, 0.2834, 0.2979], ["Zr", 0.6211, 0.4002, 0.8199], ["O", 0.7013, 0.561, 0.8619], ["O", 0.3171, 0.5718, 0.4653], ["O", 0.2679, 0.2084, 0.276], ["Zr", 0.7209, 0.9104, 0.4161], ["O", 0.7175, 0.6667, 0.6013], ["Si", 0.2868, 0.2564, 0.835], ["Zr", 0.3802, 0.8524, 0.5903], ["O", 0.153, 0.4628, 0.6753], ["O", 0.3627, 0.6923, 0.3731], ["O", 0.0707, 0.4449, 0.4536], ["O", 0.467, 0.5208, 0.381], ["O", 0.4892, 0.3424, 0.5994], ["O", 0.2204, 0.242, 0.892], ["O", 0.7524, 0.4668, 0.2421], ["O", 0.149, 0.4988, 0.771], ["O", 0.0276, 0.6328, 0.6209], ["Zr", 0.5929, 0.1335, 0.4561], ["Si", 0.9276, 0.8248, 0.7269], ["Zr", 0.3243, 0.238, 0.6399], ["O", 0.1983, 0.0685, 0.6131], ["Zr", 0.2582, 0.1681, 0.353], ["Si", 0.6735, 0.0697, 0.5708], ["O", 0.2442, 0.495, 0.8895], ["O", 0.6745, 0.0544, 0.4039], ["O", 0.4466, 0.563, 0.5783], ["Si", 0.0928, 0.7306, 0.6681], ["Si", 0.1472, 0.8557, 0.3914], ["O", 0.939, 0.5309, 0.3079], ["Si", 0.2029, 0.9509, 0.5894], ["O", 0.7347, 0.3584, 0.6623], ["Si", 0.9381, 0.316, 0.4389], ["O", 0.471, 0.9729, 0.3112], ["Zr", 0.5751, 0.369, 0.3911], ["O", 0.9397, 0.4382, 0.5478], ["Zr", 0.6146, 0.2718, 0.6082], ["O", 0.0326, 0.9716, 0.7368], ["Si", 0.1026, 0.5308, 0.7166], ["O", 0.226, 0.2982, 0.5841], ["Zr", 0.358, 0.7801, 0.4471], ["O", 0.1736, 0.4129, 0.3287], ["Zr", 0.4339, 0.0448, 0.7178], ["O", 0.7395, 0.535, 0.4466], ["O", 0.4618, 0.4274, 0.4903], ["O", 0.9994, 0.7559, 0.7025], ["O", 0.2829, 0.184, 0.5131], ["O", 0.9343, 0.721, 0.2661], ["O", 0.1201, 0.8683, 0.4519], ["O", 0.8071, 0.0521, 0.7116], ["O", 0.4345, 0.3074, 0.8376], ["O", 0.2616, 0.3592, 0.8047], ["Si", 0.0161, 0.6846, 0.306], ["O", 0.818, 0.1262, 0.8098], ["O", 0.7041, 0.7287, 0.4124], ["O", 0.8426, 0.9735, 0.3581], ["Zr", 0.6614, 0.1537, 0.8149], ["Zr", 0.2045, 0.3586, 0.7297], ["O", 0.5767, 0.6127, 0.6801], ["O", 0.2307, 0.194, 0.7142], ["O", 0.16, 0.7391, 0.288], ["O", 0.3688, 0.2556, 0.4172], ["Zr", 0.7019, 0.697, 0.8225], ["O", 0.4514, 0.9681, 0.459], ["O", 0.165, 0.6806, 0.7062], ["O", 0.1998, 0.8576, 0.6373], ["Zr", 0.5802, 0.5217, 0.5637], ["O", 0.5858, 0.2102, 0.3859], ["Si", 0.7892, 0.4306, 0.299], ["O", 0.792, 0.2486, 0.7404], ["O", 0.5842, 0.5435, 0.7756], ["O", 0.1259, 0.2034, 0.3739], ["O", 0.3244, 0.3967, 0.6671], ["O", 0.2034, 0.1168, 0.809], ["Zr", 0.2836, 0.4959, 0.6113], ["O", 0.2616, 0.9987, 0.7373], ["O", 0.9542, 0.2817, 0.3802], ["O", 0.5728, 0.0012, 0.8585], ["O", 0.5605, 0.9724, 0.7532], ["O", 0.3367, 0.9821, 0.565], ["O", 0.6977, 0.4294, 0.5559], ["Si", 0.5284, 0.6114, 0.7383], ["O", 0.8885, 0.7744, 0.4821], ["Si", 0.1883, 0.451, 0.4854], ["O", 0.7139, 0.865, 0.8535], ["O", 0.815, 0.3329, 0.4481], ["O", 0.449, 0.9204, 0.6628], ["Zr", 0.3334, 0.7925, 0.3151], ["Si", 0.41, 0.3288, 0.2719], ["O", 0.7125, 0.4593, 0.3434], ["Si", 0.6958, 0.7326, 0.6509], ["Si", 0.8609, 0.0375, 0.3013], ["O", 0.1904, 0.3211, 0.4828], ["O", 0.4136, 0.4612, 0.2716], ["O", 0.6681, 0.1121, 0.6306], ["Zr", 0.3028, 0.5664, 0.82], ["O", 0.8911, 0.9534, 0.2601], ["Si", 0.8036, 0.3818, 0.7189], ["O", 0.8585, 0.7671, 0.7816], ["Si", 0.7551, 0.6731, 0.4579], ["O", 0.8079, 0.0784, 0.561], ["O", 0.2605, 0.7428, 0.5154], ["O", 0.4561, 0.3046, 0.3292], ["Si", 0.0613, 0.2741, 0.3443], ["Zr", 0.3536, 0.5456, 0.3225], ["O", 0.0207, 0.7458, 0.3634], ["O", 0.5543, 0.9308, 0.5604], ["Zr", 0.6384, 0.9619, 0.6817], ["O", 0.4978, 0.3175, 0.2279], ["Si", 0.4048, 0.2776, 0.4783], ["O", 0.3786, 0.5526, 0.7459], ["O", 0.5027, 0.6555, 0.8514], ["O", 0.3672, 0.6767, 0.2738], ["O", 0.9222, 0.2084, 0.4785], ["O", 0.6004, 0.7573, 0.7606], ["O", 0.1988, 0.9886, 0.3623], ["Si", 0.179, 0.065, 0.7497], ["Si", 0.899, 0.0898, 0.5131], ["O", 0.7323, 0.0393, 0.2906], ["O", 0.0825, 0.8678, 0.5515], ["O", 0.7387, 0.4299, 0.7594], ["O", 0.0344, 0.1101, 0.5315], ["O", 0.1696, 0.4718, 0.5466], ["O", 0.8228, 0.8075, 0.6848], ["Zr", 0.5434, 0.8545, 0.8174], ["O", 0.4568, 0.1682, 0.6594], ["O", 0.6462, 0.8313, 0.6412], ["O", 0.9533, 0.4742, 0.7131], ["Zr", 0.4951, 0.6043, 0.4473], ["O", 0.3593, 0.7463, 0.8191], ["Si", 0.0238, 0.7929, 0.4979], ["Zr", 0.1022, 0.6004, 0.5589], ["O", 0.8233, 0.9664, 0.4778], ["O", 0.68, 0.296, 0.8564], ["Si", 0.8712, 0.1694, 0.7514], ["O", 0.6544, 0.175, 0.5382], ["O", 0.2756, 0.6635, 0.6077], ["O", 0.0199, 0.2455, 0.7409], ["O", 0.6442, 0.6457, 0.5004], ["O", 0.9797, 0.1816, 0.2969], ["O", 0.535, 0.7906, 0.4467], ["Zr", 0.8294, 0.4636, 0.5033], ["O", 0.9943, 0.6472, 0.5049], ["Zr", 0.6413, 0.1094, 0.3296], ["O", 0.534, 0.1729, 0.7693], ["O", 0.5283, 0.2596, 0.4768], ["O", 0.255, 0.8148, 0.3906], ["Si", 0.1786, 0.2245, 0.5292], ["H", 0.793, 0.5578, 0.2391], ["H", 0.9293, 0.7963, 0.272], ["H", 0.9549, 0.0052, 0.2352], ["H", 0.5887, 0.373, 0.2325], ["H", 0.4929, 0.6445, 0.8888], ["H", 0.7823, 0.9508, 0.8486], ["H", 0.1648, 0.1565, 0.9026], ["H", 0.2158, 0.4076, 0.897]]}, "structure_after_r2scan": {"lattice_angstrom": [[12.271, 0.0, 0.0], [-6.135, 10.627, 0.0], [0.0, 0.0, 25.716]], "sites_fractional": [["Mo", 0.1492, 0.6635, 0.0651], ["Te", 0.8184, 0.328, 0.9936], ["Te", 0.8143, 0.3272, 0.1342], ["Mo", 0.3182, 0.9946, 0.0631], ["Te", 0.9845, 0.661, 0.9931], ["Te", 0.9821, 0.6618, 0.1343], ["Mo", 0.1496, 0.1628, 0.0645], ["Te", 0.8169, 0.828, 0.9924], ["Te", 0.8159, 0.8265, 0.1324], ["Mo", 0.3179, 0.4982, 0.0656], ["Te", 0.9844, 0.1634, 0.9941], ["Te", 0.9823, 0.1592, 0.1348], ["Mo", 0.4833, 0.8276, 0.0635], ["Te", 0.1472, 0.4947, 0.9971], ["Te", 0.1487, 0.4955, 0.1353], ["Mo", 0.4836, 0.3255, 0.0647], ["Te", 0.1503, 0.9963, 0.9942], ["Te", 0.1498, 0.9935, 0.1329], ["Mo", 0.6486, 0.6632, 0.0622], ["Te", 0.3202, 0.3328, 0.9971], ["Te", 0.3172, 0.3286, 0.1344], ["Mo", 0.8183, 0.9947, 0.0632], ["Te", 0.4805, 0.6608, 0.9932], ["Te", 0.4858, 0.6642, 0.1346], ["Mo", 0.65, 0.1615, 0.0629], ["Te", 0.3159, 0.8268, 0.9936], ["Te", 0.3184, 0.8298, 0.1342], ["Mo", 0.8191, 0.4954, 0.0634], ["Te", 0.4836, 0.1616, 0.9927], ["Te", 0.4836, 0.1579, 0.1334], ["Mo", 0.9821, 0.826, 0.0629], ["Te", 0.6494, 0.4927, 0.994], ["Te", 0.6507, 0.498, 0.1311], ["Mo", 0.981, 0.3258, 0.0655], ["Te", 0.6509, 0.9945, 0.9935], ["Te", 0.6511, 0.9951, 0.133], ["O", 0.7443, 0.2912, 0.3021], ["Zr", 0.6184, 0.3851, 0.8161], ["O", 0.6975, 0.547, 0.858], ["O", 0.3234, 0.5705, 0.4653], ["O", 0.2692, 0.2088, 0.2788], ["Zr", 0.7237, 0.9154, 0.4174], ["O", 0.725, 0.6633, 0.6015], ["Si", 0.2843, 0.2534, 0.8331], ["Zr", 0.3847, 0.8527, 0.592], ["O", 0.1568, 0.4633, 0.6743], ["O", 0.3765, 0.6977, 0.3743], ["O", 0.0768, 0.4472, 0.4549], ["O", 0.4808, 0.5163, 0.3849], ["O", 0.4947, 0.3439, 0.5999], ["O", 0.2173, 0.239, 0.8894], ["O", 0.7554, 0.4676, 0.241], ["O", 0.1471, 0.4936, 0.7703], ["O", 0.0325, 0.6329, 0.6208], ["Zr", 0.5952, 0.1369, 0.4604], ["Si", 0.9285, 0.8205, 0.7277], ["Zr", 0.3291, 0.2395, 0.6398], ["O", 0.2021, 0.069, 0.6147], ["Zr", 0.2654, 0.1669, 0.355], ["Si", 0.678, 0.0645, 0.5754], ["O", 0.2536, 0.4911, 0.8888], ["O", 0.6799, 0.06, 0.407], ["O", 0.449, 0.5586, 0.572], ["Si", 0.0954, 0.7295, 0.6684], ["Si", 0.1532, 0.8556, 0.3933], ["O", 0.9409, 0.536, 0.3097], ["Si", 0.2078, 0.9521, 0.5909], ["O", 0.7371, 0.355, 0.6592], ["Si", 0.9436, 0.3165, 0.442], ["O", 0.4754, 0.9759, 0.3169], ["Zr", 0.5776, 0.3887, 0.3893], ["O", 0.9466, 0.4418, 0.5473], ["Zr", 0.6163, 0.2659, 0.6054], ["O", 0.0351, 0.9683, 0.7339], ["Si", 0.1044, 0.529, 0.7158], ["O", 0.2301, 0.2996, 0.5849], ["Zr", 0.3657, 0.7824, 0.4487], ["O", 0.1808, 0.414, 0.334], ["Zr", 0.4429, 0.052, 0.718], ["O", 0.7485, 0.5412, 0.4464], ["O", 0.4746, 0.4217, 0.4894], ["O", 0.9985, 0.7517, 0.7018], ["O", 0.2802, 0.1803, 0.5144], ["O", 0.9359, 0.727, 0.2703], ["O", 0.1305, 0.8745, 0.4538], ["O", 0.8025, 0.0466, 0.7123], ["O", 0.4326, 0.3064, 0.8335], ["O", 0.2608, 0.3569, 0.8022], ["Si", 0.0181, 0.6898, 0.3087], ["O", 0.8212, 0.1282, 0.8088], ["O", 0.7086, 0.7325, 0.414], ["O", 0.8467, 0.9753, 0.3603], ["Zr", 0.6629, 0.1489, 0.8146], ["Zr", 0.2041, 0.3566, 0.7281], ["O", 0.5673, 0.6189, 0.6737], ["O", 0.2314, 0.1932, 0.7126], ["O", 0.1633, 0.7453, 0.2919], ["O", 0.3806, 0.2479, 0.4199], ["Zr", 0.7087, 0.6907, 0.8242], ["O", 0.4558, 0.9673, 0.4591], ["O", 0.1668, 0.6796, 0.7068], ["O", 0.2031, 0.8573, 0.6384], ["Zr", 0.5868, 0.5184, 0.5638], ["O", 0.5943, 0.2266, 0.3938], ["Si", 0.7916, 0.4385, 0.2988], ["O", 0.7929, 0.2486, 0.7391], ["O", 0.5969, 0.5751, 0.7691], ["O", 0.1348, 0.2034, 0.3778], ["O", 0.3306, 0.3985, 0.6671], ["O", 0.2014, 0.1141, 0.8068], ["Zr", 0.2933, 0.4982, 0.6109], ["O", 0.2684, 0.0022, 0.7359], ["O", 0.9605, 0.2774, 0.3844], ["O", 0.571, 0.999, 0.8586], ["O", 0.5612, 0.9854, 0.7565], ["O", 0.342, 0.9833, 0.5668], ["O", 0.7031, 0.428, 0.5543], ["Si", 0.5255, 0.6277, 0.7324], ["O", 0.8969, 0.7801, 0.4829], ["Si", 0.1944, 0.4522, 0.4862], ["O", 0.7131, 0.864, 0.8437], ["O", 0.8228, 0.3368, 0.4496], ["O", 0.4504, 0.9154, 0.6656], ["Zr", 0.3373, 0.795, 0.3169], ["Si", 0.411, 0.3283, 0.2722], ["O", 0.7133, 0.4718, 0.3413], ["Si", 0.6995, 0.734, 0.6482], ["Si", 0.8646, 0.0424, 0.3039], ["O", 0.1943, 0.3214, 0.4835], ["O", 0.4178, 0.4625, 0.2747], ["O", 0.6645, 0.1037, 0.6342], ["Zr", 0.3013, 0.5621, 0.8198], ["O", 0.8832, 0.9519, 0.2625], ["Si", 0.805, 0.3807, 0.7161], ["O", 0.8676, 0.7671, 0.7839], ["Si", 0.7637, 0.6791, 0.4584], ["O", 0.8126, 0.0738, 0.5655], ["O", 0.2668, 0.7437, 0.5169], ["O", 0.4586, 0.3053, 0.3299], ["Si", 0.0691, 0.2732, 0.3481], ["Zr", 0.359, 0.5476, 0.324], ["O", 0.0232, 0.7461, 0.3676], ["O", 0.5564, 0.9288, 0.561], ["Zr", 0.6308, 0.9407, 0.6874], ["O", 0.4977, 0.3151, 0.2289], ["Si", 0.4081, 0.2681, 0.4817], ["O", 0.3766, 0.5542, 0.7445], ["O", 0.507, 0.6568, 0.8464], ["O", 0.3643, 0.6738, 0.2761], ["O", 0.9255, 0.2127, 0.4842], ["O", 0.5779, 0.7792, 0.7439], ["O", 0.2077, 0.9868, 0.3627], ["Si", 0.1808, 0.0637, 0.7476], ["Si", 0.9012, 0.0901, 0.5163], ["O", 0.7392, 0.0527, 0.2966], ["O", 0.0875, 0.8701, 0.5531], ["O", 0.7405, 0.4324, 0.7553], ["O", 0.0369, 0.11, 0.5337], ["O", 0.1761, 0.4736, 0.5473], ["O", 0.8157, 0.7976, 0.6887], ["Zr", 0.5379, 0.8527, 0.8171], ["O", 0.4606, 0.1688, 0.6582], ["O", 0.6616, 0.8399, 0.6355], ["O", 0.9552, 0.4722, 0.7106], ["Zr", 0.5035, 0.6059, 0.4502], ["O", 0.3557, 0.7422, 0.82], ["Si", 0.0317, 0.7972, 0.499], ["Zr", 0.1085, 0.6016, 0.5593], ["O", 0.8258, 0.9697, 0.4792], ["O", 0.6826, 0.2938, 0.8549], ["Si", 0.8708, 0.1684, 0.7496], ["O", 0.6663, 0.1728, 0.5412], ["O", 0.2835, 0.664, 0.6085], ["O", 0.0189, 0.2428, 0.7376], ["O", 0.6526, 0.6468, 0.5016], ["O", 0.9885, 0.1834, 0.3002], ["O", 0.5406, 0.7905, 0.4495], ["Zr", 0.8377, 0.4689, 0.5027], ["O", 0.0029, 0.6519, 0.5052], ["Zr", 0.6443, 0.1188, 0.3343], ["O", 0.5406, 0.1863, 0.7694], ["O", 0.5145, 0.2316, 0.4939], ["O", 0.2564, 0.8086, 0.3927], ["Si", 0.1801, 0.2247, 0.5303], ["H", 0.7933, 0.5571, 0.2344], ["H", 0.9339, 0.8046, 0.2736], ["H", 0.9162, 0.9882, 0.2288], ["H", 0.5885, 0.3742, 0.2306], ["H", 0.4981, 0.6497, 0.8841], ["H", 0.7827, 0.9502, 0.8415], ["H", 0.1672, 0.1551, 0.903], ["H", 0.2263, 0.4058, 0.9]]}, "definitions": "The barrier for holes is the channel's valence edge less the insulator's, and that for electrons is the insulator's conduction edge less the channel's. By our own rule, the glass's valence edge passes over one filled level for every 20 anions, which in oxides usually puts it 0.2 to 0.7 eV under the highest, and with nitrogen can put it further. Its conduction edge passes over up to as many empty levels that are spread over fewer than ten atoms.", "run_times": ["r²SCAN and HSE06 on the channel in our DFT code, 2 runs (3 to 12 atoms): 17 to 235 s each on 16 vCPUs (AMD EPYC, Intel Xeon).", "melt, quench and vibrations of the glass with PET-MAD, 6 runs (108 atoms): 3,154 to 3,234 s each on 4 vCPUs (AMD EPYC).", "r²SCAN relaxation of the glass in our DFT code, 6 runs (108 atoms): 109 to 678 s each on 16 vCPUs (AMD EPYC, Intel Xeon).", "levels of the glass in our DFT code, once with HSE06 and twice with dielectric-dependent PBE0, 6 runs (108 atoms): 219 to 726 s each on 16 vCPUs (AMD EPYC, Intel Xeon).", "melt and quench of the film with PET-MAD, 16 runs (156 atoms): 1,976 to 2,989 s each on 4 vCPUs (AMD EPYC).", "relaxation of the sheet on the film with PET-MAD and D3, 16 runs (192 atoms): 530 to 849 s each on 4 vCPUs (AMD EPYC).", "r²SCAN+rVV10 relaxation of the stack in our DFT code, 16 runs (192 atoms): 101 to 195 s each on 16 vCPUs (AMD EPYC, Intel Xeon)."]}